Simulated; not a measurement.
{"series": "on hydroxylated bixbyite In₂O₃(111), with 3.4 bridging OH per nm²: In(NMe₂)₃ monomer loses one NMe₂ after another, the first as it arrives from the gas", "what_changes": "the number of ligands already lost", "about": "These values are gathered from the members' own records, and the series may have further members that aren't given here. A pair of members is compared in the methods that have both. The methods disagree on it if two put it in opposite orders, each by more than any stated margin, and it's otherwise too close to tell if one is within that margin. Signs are counted likewise. A percentage is null where the mean size is within the margin. Agreement between methods doesn't show that they're right.", "quantities": [{"quantity": "the reaction energy, in eV", "methods_and_checks": ["Plane-wave PAW DFT on slabs in the DFT code, with no zero-point terms. A learned potential proposed the structures, r²SCAN+rVV10 converged them, and any other method is a single point on those. This sort of step missed our check against measurements. Against 4 measured apparent activation energies, of silanes with silica's OH and of water with Al–CH₃, with zero-point terms added, r²SCAN+rVV10 was off by 0.27 eV on average (31% of their mean size), and too low in 2. On the same structures the error was 0.26 eV (30%) in HSE06-D3(BJ), 0.28 eV (33%) in rev-vdW-DF2, 0.48 eV (56%) in RPBE. Of 5 differences over 0.3 eV between those cases, r²SCAN+rVV10 had the right sign in 3, and was off by 0.45 eV (55%) on average. One reference was measured in supercritical CO₂, and one is our slope through two measured rates. No barrier of a metal precursor, or on a nitride, was checked. As a rough test of energies, one molecule's ligand exchanges in r²SCAN+rVV10 released this share of a whole cycle's measured heat, which includes the film's condensation: 72% for Al₂O₃. RPBE has no dispersion term, so can put a state that dispersion binds, as it does a large adsorbed molecule, far too high. The methods' agreement is therefore also counted without it."], "members": [{"member": "0", "note": "Its own record lists a doubt.", "r²SCAN+rVV10": -2.28, "HSE06-D3(BJ)": -2.4, "rev-vdW-DF2": -1.91, "RPBE": -0.68}, {"member": "1", "note": "Its own record lists a doubt. Its largest rise ends at a product far above its lowest.", "r²SCAN+rVV10": 1.6, "HSE06-D3(BJ)": 1.78, "rev-vdW-DF2": 1.27, "RPBE": 0.08}], "agreement": {"margin": 0.03, "all methods but RPBE": {"on_each_member's_sign": {"agree": 2, "disagree": 0}, "on_each_pair's_order": {"agree": 1, "disagree": 0}}, "all methods": {"on_each_member's_sign": {"agree": 2, "disagree": 0}, "on_each_pair's_order": {"agree": 1, "disagree": 0}}, "HSE06-D3(BJ) against r²SCAN+rVV10": {"on_each_member's_sign": {"agree": 2, "disagree": 0}, "on_each_pair's_order": {"agree": 1, "disagree": 0}, "mean_difference": 0.03, "mean_absolute_difference_as_percent_of_the_mean_size": 7.7, "mean_absolute_difference_in_changes_between_members_as_percent_of_their_mean_size": 7.7}, "rev-vdW-DF2 against r²SCAN+rVV10": {"on_each_member's_sign": {"agree": 2, "disagree": 0}, "on_each_pair's_order": {"agree": 1, "disagree": 0}, "mean_difference": 0.02, "mean_absolute_difference_as_percent_of_the_mean_size": 18.0, "mean_absolute_difference_in_changes_between_members_as_percent_of_their_mean_size": 18.0}, "RPBE against r²SCAN+rVV10": {"on_each_member's_sign": {"agree": 2, "disagree": 0}, "on_each_pair's_order": {"agree": 1, "disagree": 0}, "mean_difference": 0.04, "mean_absolute_difference_as_percent_of_the_mean_size": 80.4, "mean_absolute_difference_in_changes_between_members_as_percent_of_their_mean_size": 80.4}}}]}